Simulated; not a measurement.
{"formula": "Sc2CoAl4Si2", "space_group": "I4/mmm", "property": "relaxed structure and formation energy", "method": {"name": "r²SCAN", "program": "dft", "known_error": "On alloys and other crystals with few anions or none in our tests, it missed measured formation enthalpies by 0.05 eV per atom and volumes by 1.5% on average. Its competing phases and elements may have used one too. Put on one zero, their energies agreed within 0.13 meV per atom in nine of ten, but about one magnetic run in fifty ended in another state."}, "notes": ["A learned potential took the relaxation's first steps, and DFT finished it. No distortion of lower symmetry was looked for, except any that an order of spins or orbitals brings, so the crystal may be unstable against one.", "The hull is built from a list of measured and predicted phases of these elements, in the same method. Most of those were relaxed by a learned potential and then loosely by DFT, which in a few left the potential's cell as it was.", "In our tests the cohesive energies of 22 transition metals missed by 0.4 eV per atom on average, and a compound carries its elements' errors in proportion.", "The states at the Fermi level are averaged over about 0.1 eV.", "Our list of phases has no other structure of this formula, so none was compared.", "r²SCAN puts the magnetic metals Cr, Fe and Co too low in energy beside many of their compounds, so one that has been made can seem unstable, most of all where that element is among its competing phases. In our tests, the formation energies of CoSb, Co₂P, Zr₂Co, HfCo₂, FeGe, FeSi and Cr₃Si lay about 0.1 to 0.2 eV per atom above measured ones, but those of Pt's alloys with Cr or Fe (CrPt₃, FePt, FePt₃ and Fe₃Pt) lay about as far below."], "structure": {"cell": {"a": 3.982, "c": 18.627}, "sites": [["Sc", "4e", 0, 0, 0.1857], ["Co", "2a", 0, 0, 0], ["Al", "8g", 0, 0.5, 0.0694], ["Si", "4e", 0, 0, 0.333]], "relaxed_in": "r²SCAN", "before_relaxation": {"source": "a calculated one, made by putting other elements into a structure from the Materials Project or the Crystallography Open Database and relaxing it with the learned potential PET-OMat", "space_group": "I4/mmm", "cell": {"a": 3.985, "c": 18.849}, "sites": [["Sc", "4e", 0, 0, 0.1865], ["Co", "2a", 0, 0, 0], ["Al", "8g", 0, 0.5, 0.0702], ["Si", "4e", 0, 0, 0.3327]]}}, "values": {"formation_energy_eV_per_atom": -0.583, "energy_above_hull_meV_per_atom": 0, "cohesive_energy_eV_per_atom": 4.64, "band_gap_eV": 0.0, "states_at_fermi_level_per_eV_per_atom": 0.23, "unenhanced_sommerfeld_coefficient_mJ_per_K2_per_mol_of_atoms": 0.55, "density_g_per_cm3": 3.52, "volume_Å3_per_atom": 16.41, "magnetic_order": "none", "dimensions_of_bonding": 3, "is_polar": false, "nearest_neighbours_Å": {"Co–Al": 2.37, "Al–Si": 2.7, "Sc–Si": 2.74}, "neighbours": {"Sc": "5 Si (1 at 2.74 and 4 at 2.84 Å), 4 Al at 2.94 Å, 1 Co at 3.46 Å and 4 Sc at 3.70 Å", "Co": "8 Al at 2.37 Å [cube]", "Al": "2 Co at 2.37 Å, 5 Al (1 at 2.59 and 4 at 2.82 Å), 2 Si at 2.70 Å and 2 Sc at 2.94 Å", "Si": "4 Al at 2.70 Å and 5 Sc (1 at 2.74 and 4 at 2.84 Å)"}, "shortest_distances_of_other_pairs_Å": {"Co–Co": 3.98, "Si–Si": 3.98}, "lowest_mixture_of_other_formulas": [{"formula": "Sc2AlSi2", "space_group": "P4/mbm", "share_of_atoms": 0.556, "formation_energy_eV_per_atom": -0.739, "structure_is_from": "the Materials Project"}, {"formula": "CoAl3", "space_group": "P6_3/mmc", "share_of_atoms": 0.444, "formation_energy_eV_per_atom": -0.366, "structure_is_by_analogy": true}], "energy_above_that_mixture_meV_per_atom": -10}, "notes_on_the_results": {"notes": ["The formation energy is relative to hcp Sc (ferromagnetic in r²SCAN, unlike the real metal; the moments lower it by about 40 meV per atom), ferromagnetic fcc Co (lower in r²SCAN than its usual form), fcc Al and diamond Si.", "No lower state came from starting with parallel or opposed spins."]}, "run_times": {"relaxation_and_ground_state": ["r²SCAN single point, 11 runs: from 4 s (9 atoms, 243 k-points, spin-polarised, light settings) to 24 s (18 atoms, 128 k-points, spin-polarised, light settings) on 4 vCPUs, summing to 2.0 min.", "r²SCAN relaxation (9 atoms, 256 k-points, 6 steps): 13 s on 4 vCPUs (Intel Xeon 6975P-C).", "r²SCAN single point with band energies (9 atoms, 400 k-points, bands at 157 k-points): 16 s on 4 vCPUs (Intel Xeon 6975P-C).", "Together these used 9.8 vCPU-minutes."]}}